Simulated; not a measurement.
{"film": "borophosphosilicate glass with three B and two P to 14 Si", "gas": "H₂O", "bond": "B–O", "reaction": "B–O + H₂O → B–OH + H–O", "method": "Plane-wave PAW DFT in VASP 6.6.1, at Γ, in fixed periodic cells with one molecule and no spin. The learned potential PET-MAD, with D3(BJ), proposed paths from each bond's roomiest sides, chose the bonds that DFT repeats, and chose the optimiser's steps. r²SCAN+rVV10 converged every minimum and saddle on its own forces at 400 eV, and relaxed down both sides of each saddle. Vibrations, and the energies that an outcome or a doubt quotes, are also at those settings. The other energies are single points at those structures, at 600 eV and with harder PAW datasets for most non-metals, in r²SCAN+rVV10, r²SCAN, rev-vdW-DF2 and PBE0-D3(BJ), of which the last three may prefer other structures. The top and the products were also tried as a triplet and with opposed spins, in r²SCAN+rVV10.", "cells": "The film is modelled by 5 periodic cells, with no surface, which were chosen from 12 for a low energy and a wide gap. Each was built from chosen groups, with no dangling bond, by Wooten, Winer and Weaire's bond switching on our own rough springs, at a chosen 2.18 g/cm³, so its chemistry is assumed, and a deposited film has more defects. The learned potential PET-MAD-S 1.6 then relaxed each, with or without a brief anneal, and kept whichever of 40 or more local disturbances lowered it, and r²SCAN+rVV10 relaxed it to zero stress. This record uses 3 of them, with their atoms relaxed again in VASP.", "atoms_in_a_cell": {"Si": 28, "B": 6, "P": 4, "O": 75}, "check_against_measurements": "These reactions missed our check against the literature, which is thin, and covers only H₂O and H₂ at Si–O, Ge–O, Si–Si and Si–N. With zero-point energies, r²SCAN+rVV10's lowest energies of reaction were 0.5 to 1.6 eV under four measured enthalpies, in silica, a sodium silicate and amorphous silicon, with one sign right. That mean error of 1.1 eV, or 530% of their size, misses both our first mark of 35% and the looser 0.3 eV that replaced it. Looking afterwards, we found each measured value between our lowest and typical ones, so these quickly made cells' most strained bonds are probably weaker than those that such measurements see. Only two of three measured orders were right, as H₂ came out harder to free from silicon than from its nitride. Two barriers met their mark of 25% on average, which says little: H₂'s release from silicon was 36% too high, and SiO₂'s typical barrier for H₂O matched a value that a model only extrapolates from the growth of cracks.", "known_errors": "In 14 such reactions of small molecules, all four functionals put the top too low against CCSD(T), by 0.16 to 0.23 eV on average (12 to 18%). So their agreement doesn't bound the error, and a rate may be 10³ to 10⁴ times too high at 25 °C, though tunnelling would raise the true one. Their energies of reaction were 0.03 to 0.05 eV off (4 to 8%). At 26 bonds in films, none of them a sulphide or selenide, our second DFT code agreed in r²SCAN+rVV10 to about 0.01 eV (1 to 2%). So did a 2×2×2 mesh, but for In₂O₃ and silicon's Si–Si, where it was 0.05 to 0.08 eV higher (3 to 13%). The search can miss the molecule's lowest pose near a bond, which leaves a barrier too low. The rest is by the learned potential. In a cell twice as wide, tops moved by 0.05 eV on average (3%) and products by 0.08 eV (13%), mostly down. The choice of random bonds leaves a typical value unsure by about 0.2 eV (11% of a top, and 27% of an energy of reaction), and a lowest value depends on these cells' few most strained bonds. In eight cases of silicon's compounds with no metal, a search with twice the effort moved no lowest or median top or energy of reaction by over 0.07 eV (7% of their mean size).", "definitions": "The molecule H–Y splits across one of the film's bonds M–X, to give M–Y and X–H. Here M is B, X is O, and Y is the molecule's O. Energies over the free gas include the strain of making room in a cell of fixed volume, which a surface would spare, and which can outweigh the bonds' own energies in a dense film or for a large molecule. The molecule reacts alone, inside the film. A second molecule, a surface, a charge or a radical can lower the barrier greatly. Other reactions, as where H goes to an atom that isn't bonded to M, weren't searched, and may be easier or end lower. These products too may lie lower once they have moved further apart. The top is the path's highest saddle, and the barrier counts from the lowest minimum found before it, which is usually the intact molecule near the bond or bound to M. Its way through the film to that minimum isn't included, and may be the slower step. The potential also proposed other forms of the molecule and of the products near the path's two ends, and the ways between those and the path weren't followed. The energy of reaction is that of the products' lowest form found. Where the film relaxed lower once the gas was taken away, energies count from that. Rates are for one bond, by harmonic transition-state theory, with no tunnelling or back reaction. Only the molecule, M, X and X's own H vibrate, none more softly than 60 cm⁻¹. A prefactor goes with the barrier as given, and so holds the zero-point term. The rate at 1 bar is the rate once there times the chance that a molecule is there, in equilibrium with an ideal gas, and free energies have each gas at 1 bar. The film needn't last at these temperatures.", "search": "The cells have 54 such bonds. The potential searched 24 at random, and 24 more whose tops or products were their cell's lowest in a quicker look at the rest. At the random ones it found a saddle at 24. Those counts aren't DFT's.", "summary_eV": {"the lowest top over the free gas": {"r²SCAN+rVV10": 0.24, "r²SCAN": 0.46, "rev-vdW-DF2": 0.32, "PBE0-D3(BJ)": 0.34}, "the barrier at the bond with the lowest top": {"r²SCAN+rVV10": 0.96, "r²SCAN": 0.96, "rev-vdW-DF2": 0.91, "PBE0-D3(BJ)": 0.99}, "the lowest energy of reaction": {"r²SCAN+rVV10": -0.92, "r²SCAN": -0.73, "rev-vdW-DF2": -0.8, "PBE0-D3(BJ)": -0.85}, "a typical top over the free gas": {"r²SCAN+rVV10": 0.77, "r²SCAN": 0.97, "rev-vdW-DF2": 0.81, "PBE0-D3(BJ)": 0.88, "note": "It's over 3 bonds."}, "a typical barrier": {"r²SCAN+rVV10": 1.33, "r²SCAN": 1.33, "rev-vdW-DF2": 1.27, "PBE0-D3(BJ)": 1.32, "note": "It's over 3 bonds."}, "a typical energy of reaction": {"r²SCAN+rVV10": -0.31, "r²SCAN": -0.1, "rev-vdW-DF2": -0.18, "PBE0-D3(BJ)": -0.17, "note": "It's over 3 bonds."}}, "methods_agree_on": {"the sign of the lowest energy of reaction": true, "the sign of a typical energy of reaction": true, "the order of the bonds' tops": true, "the order of their energies of reaction": true}, "bonds": [{"cell": 1, "atoms_M_and_X": [29, 50], "chosen_for": "being typical", "outcome": "The path has one saddle. The barrier counts from another minimum of the molecule's, which lies 0.13 eV under the path's start. The products' lowest form is 0.40 eV under the path's own end.", "over_the_free_gas_and_the_bare_film_eV": {"before the top": {"r²SCAN+rVV10": -0.52, "r²SCAN": -0.34, "rev-vdW-DF2": -0.46, "PBE0-D3(BJ)": -0.43}, "top": {"r²SCAN+rVV10": 0.83, "r²SCAN": 1.03, "rev-vdW-DF2": 0.88, "PBE0-D3(BJ)": 0.97}, "products": {"r²SCAN+rVV10": -0.4, "r²SCAN": -0.2, "rev-vdW-DF2": -0.25, "PBE0-D3(BJ)": -0.27}}, "barrier_eV": {"r²SCAN+rVV10": 1.36, "r²SCAN": 1.37, "rev-vdW-DF2": 1.35, "PBE0-D3(BJ)": 1.4}, "r²SCAN+rVV10": {"zero-point_energies_to_add_eV": {"before the top": 0.08, "top": 0.02, "products": 0.13}, "top's_imaginary_wavenumber_with_the_rest_of_the_film_held_per_cm": 746, "bare_film": {"M's_neighbours_Å": "O 1.35, O 1.36, O 1.38", "X's_neighbours_Å": "B 1.38, P 1.57", "angles_at_X_from_M_degrees": [142], "distances_Å": {"M–X": 1.38}, "Bader_charges": {"M": 2.43, "X": -1.59}, "gap_at_Γ_eV": {"r²SCAN+rVV10": 5.78, "PBE0-D3(BJ)": 7.81}}, "before the top": {"distances_Å": {"M–X": 1.38, "M–Y": 4.42, "Y–H": 0.97, "X–H": 4.37}, "Bader_charges": {"M": 2.43, "X": -1.59, "Y": -1.25, "H": 0.63}, "Y's_neighbours_Å": "H 0.97, H 0.97", "gap_at_Γ_eV": {"r²SCAN+rVV10": 5.71, "PBE0-D3(BJ)": 7.75}}, "top": {"distances_Å": {"M–X": 1.92, "M–Y": 1.5, "Y–H": 1.12, "X–H": 1.33}, "Bader_charges": {"M": 2.43, "X": -1.48, "Y": -1.4, "H": 0.65}, "gap_at_Γ_eV": {"r²SCAN+rVV10": 5.33, "PBE0-D3(BJ)": 7.35}}, "products": {"distances_Å": {"M–X": 2.84, "M–Y": 1.37, "Y–H": 3.94, "X–H": 0.98}, "Bader_charges": {"M": 2.42, "X": -1.44, "Y": -1.44, "H": 0.68}, "Y's_neighbours_Å": "H 0.97, B 1.37", "gap_at_Γ_eV": {"r²SCAN+rVV10": 5.72, "PBE0-D3(BJ)": 7.74}}, "atoms_about_M_at_the_top_Å": "B(M) 0.00 0.00 0.00; O -0.44 -1.08 0.71; O 1.30 0.27 -0.30; O(Y) -1.04 0.47 -0.98; H(H) -1.15 1.30 -0.25; O(X) -0.57 1.59 0.92; H -0.72 0.85 -1.82; Si -0.94 -2.57 0.33; Si 2.73 0.45 0.46; O 0.65 1.87 -2.62; P -1.57 2.32 1.83; O -2.99 1.85 1.28; O -1.53 1.59 3.23; O -1.19 3.46 -1.76; O -2.10 0.75 -3.50; O -1.41 3.77 1.94", "rates": {"25 °C": {"log10_prefactor_per_s": 13.1, "log10_rate_once_there_per_s": -9.8, "log10_rate_at_1_bar_per_s": -9.9, "its_range_over_the_methods": [-12.6, -9.9], "free_energy_of_reaction_eV": 0.17}, "400 °C": {"log10_prefactor_per_s": 12.2, "log10_rate_once_there_per_s": 2.1, "log10_rate_at_1_bar_per_s": -1.6, "its_range_over_the_methods": [-3.1, -1.6], "free_energy_of_reaction_eV": 0.78}, "900 °C": {"log10_prefactor_per_s": 11.9, "log10_rate_once_there_per_s": 6.1, "log10_rate_at_1_bar_per_s": 1.2, "its_range_over_the_methods": [0.4, 1.2], "free_energy_of_reaction_eV": 1.55}}}}, {"cell": 1, "atoms_M_and_X": [29, 99], "chosen_for": "being typical", "outcome": "The path has one saddle. The barrier counts from another minimum of the molecule's, which lies 0.18 eV under the path's start.", "over_the_free_gas_and_the_bare_film_eV": {"before the top": {"r²SCAN+rVV10": -0.58, "r²SCAN": -0.38, "rev-vdW-DF2": -0.46, "PBE0-D3(BJ)": -0.44}, "top": {"r²SCAN+rVV10": 0.7, "r²SCAN": 0.91, "rev-vdW-DF2": 0.73, "PBE0-D3(BJ)": 0.83}, "products": {"r²SCAN+rVV10": -0.25, "r²SCAN": -0.05, "rev-vdW-DF2": -0.17, "PBE0-D3(BJ)": -0.12}}, "barrier_eV": {"r²SCAN+rVV10": 1.28, "r²SCAN": 1.28, "rev-vdW-DF2": 1.18, "PBE0-D3(BJ)": 1.27}, "r²SCAN+rVV10": {"zero-point_energies_to_add_eV": {"before the top": 0.09, "top": 0.0, "products": 0.11}, "top's_imaginary_wavenumber_with_the_rest_of_the_film_held_per_cm": 1049, "bare_film": {"M's_neighbours_Å": "O 1.35, O 1.36, O 1.38", "X's_neighbours_Å": "B 1.35, Si 1.62", "angles_at_X_from_M_degrees": [142], "distances_Å": {"M–X": 1.35}, "Bader_charges": {"M": 2.43, "X": -1.62}, "gap_at_Γ_eV": {"r²SCAN+rVV10": 5.78, "PBE0-D3(BJ)": 7.81}}, "before the top": {"distances_Å": {"M–X": 1.35, "M–Y": 3.72, "Y–H": 0.98, "X–H": 4.34}, "Bader_charges": {"M": 2.44, "X": -1.62, "Y": -1.26, "H": 0.64}, "Y's_neighbours_Å": "H 0.97, H 0.98", "gap_at_Γ_eV": {"r²SCAN+rVV10": 5.56, "PBE0-D3(BJ)": 7.69}}, "top": {"distances_Å": {"M–X": 1.65, "M–Y": 1.51, "Y–H": 1.25, "X–H": 1.2}, "Bader_charges": {"M": 2.44, "X": -1.53, "Y": -1.4, "H": 0.64}, "gap_at_Γ_eV": {"r²SCAN+rVV10": 5.58, "PBE0-D3(BJ)": 7.6}}, "products": {"distances_Å": {"M–X": 2.56, "M–Y": 1.35, "Y–H": 3.55, "X–H": 0.97}, "Bader_charges": {"M": 2.42, "X": -1.46, "Y": -1.44, "H": 0.66}, "Y's_neighbours_Å": "H 0.97, B 1.35", "gap_at_Γ_eV": {"r²SCAN+rVV10": 5.67, "PBE0-D3(BJ)": 7.7}}, "atoms_about_M_at_the_top_Å": "B(M) 0.00 0.00 0.00; O 1.33 -0.13 -0.41; O -0.26 0.72 1.18; O(Y) -1.04 0.37 -1.04; O(X) -0.81 -1.43 0.17; H(H) -1.38 -0.76 -0.64; H -0.79 0.40 -1.98; P -1.37 1.70 1.67; Si 2.80 -0.03 0.28; O -2.74 1.25 1.02; Si -0.93 -3.04 0.02; O 0.73 1.40 -2.88; O 0.41 -3.73 -0.51; O -2.04 -3.16 -1.19; O -1.15 3.08 -2.18; O -2.06 0.11 -3.62; O -1.37 -3.69 1.42", "rates": {"25 °C": {"log10_prefactor_per_s": 13.4, "log10_rate_once_there_per_s": -8.3, "log10_rate_at_1_bar_per_s": -8.3, "its_range_over_the_methods": [-10.3, -7.3], "free_energy_of_reaction_eV": 0.3}, "400 °C": {"log10_prefactor_per_s": 12.3, "log10_rate_once_there_per_s": 2.7, "log10_rate_at_1_bar_per_s": -0.5, "its_range_over_the_methods": [-2.1, -0.5], "free_energy_of_reaction_eV": 0.89}, "900 °C": {"log10_prefactor_per_s": 12.0, "log10_rate_once_there_per_s": 6.5, "log10_rate_at_1_bar_per_s": 1.8, "its_range_over_the_methods": [1.0, 1.8], "free_energy_of_reaction_eV": 1.63}}}}, {"cell": 1, "atoms_M_and_X": [31, 52], "chosen_for": "low products", "outcome": "The path has one saddle. The barrier counts from another minimum of the molecule's, which lies 0.04 eV under the path's start. The products' lowest form is 0.26 eV under the path's own end.", "over_the_free_gas_and_the_bare_film_eV": {"before the top": {"r²SCAN+rVV10": -0.62, "r²SCAN": -0.42, "rev-vdW-DF2": -0.5, "PBE0-D3(BJ)": -0.49}, "top": {"r²SCAN+rVV10": 0.62, "r²SCAN": 0.84, "rev-vdW-DF2": 0.65, "PBE0-D3(BJ)": 0.77}, "products": {"r²SCAN+rVV10": -0.92, "r²SCAN": -0.73, "rev-vdW-DF2": -0.8, "PBE0-D3(BJ)": -0.85}}, "barrier_eV": {"r²SCAN+rVV10": 1.23, "r²SCAN": 1.25, "rev-vdW-DF2": 1.15, "PBE0-D3(BJ)": 1.26}, "r²SCAN+rVV10": {"zero-point_energies_to_add_eV": {"before the top": 0.09, "top": 0.0, "products": 0.12}, "top's_imaginary_wavenumber_with_the_rest_of_the_film_held_per_cm": 1098, "bare_film": {"M's_neighbours_Å": "O 1.36, O 1.37, O 1.38", "X's_neighbours_Å": "B 1.36, Si 1.61", "angles_at_X_from_M_degrees": [149], "distances_Å": {"M–X": 1.36}, "Bader_charges": {"M": 2.44, "X": -1.63}, "gap_at_Γ_eV": {"r²SCAN+rVV10": 5.78, "PBE0-D3(BJ)": 7.81}}, "before the top": {"distances_Å": {"M–X": 1.37, "M–Y": 2.88, "Y–H": 0.97, "X–H": 4.37}, "Bader_charges": {"M": 2.44, "X": -1.63, "Y": -1.25, "H": 0.61}, "Y's_neighbours_Å": "H 0.97, H 0.98", "gap_at_Γ_eV": {"r²SCAN+rVV10": 5.48, "PBE0-D3(BJ)": 7.59}}, "top": {"distances_Å": {"M–X": 1.63, "M–Y": 1.55, "Y–H": 1.23, "X–H": 1.21}, "Bader_charges": {"M": 2.44, "X": -1.53, "Y": -1.33, "H": 0.64}, "gap_at_Γ_eV": {"r²SCAN+rVV10": 5.73, "PBE0-D3(BJ)": 7.74}}, "products": {"distances_Å": {"M–X": 3.33, "M–Y": 1.35, "Y–H": 4.1, "X–H": 0.98}, "Bader_charges": {"M": 2.42, "X": -1.48, "Y": -1.44, "H": 0.67}, "Y's_neighbours_Å": "H 0.97, B 1.35", "other_bonds_changed": {"made": {"B–O": 1}}, "gap_at_Γ_eV": {"r²SCAN+rVV10": 5.75, "PBE0-D3(BJ)": 7.79}}, "atoms_about_M_at_the_top_Å": "B(M) 0.00 0.00 0.00; O -0.63 0.16 -1.23; O 1.38 -0.27 0.03; O(Y) -0.83 -0.93 0.92; O(X) -0.37 1.21 1.03; H(H) -0.90 0.19 1.42; H -0.29 -1.55 1.44; Si -2.20 -0.06 -1.57; P 2.33 -1.47 -0.22; Si -0.71 2.78 1.31; O -3.08 0.61 -0.40; O 2.01 2.59 -0.06; O 0.48 -0.56 3.41; O -0.27 3.70 0.01; B -0.82 -0.34 3.80; O -2.27 2.95 1.55; O 0.05 3.36 2.59; O -1.19 0.96 4.09; O -1.74 -1.32 3.82", "rates": {"25 °C": {"log10_prefactor_per_s": 13.5, "log10_rate_once_there_per_s": -7.4, "log10_rate_at_1_bar_per_s": -7.4, "its_range_over_the_methods": [-9.1, -6.3], "free_energy_of_reaction_eV": -0.37}, "400 °C": {"log10_prefactor_per_s": 12.5, "log10_rate_once_there_per_s": 3.2, "log10_rate_at_1_bar_per_s": 0.1, "its_range_over_the_methods": [-1.5, 0.1], "free_energy_of_reaction_eV": 0.21}, "900 °C": {"log10_prefactor_per_s": 12.1, "log10_rate_once_there_per_s": 6.8, "log10_rate_at_1_bar_per_s": 2.2, "its_range_over_the_methods": [1.3, 2.2], "free_energy_of_reaction_eV": 0.94}}}}, {"cell": 2, "atoms_M_and_X": [30, 59], "chosen_for": "being typical", "outcome": "The path has one saddle. The barrier counts from another minimum of the molecule's, which lies 0.17 eV under the path's start. The products' lowest form is 0.18 eV under the path's own end.", "over_the_free_gas_and_the_bare_film_eV": {"before the top": {"r²SCAN+rVV10": -0.59, "r²SCAN": -0.37, "rev-vdW-DF2": -0.45, "PBE0-D3(BJ)": -0.44}, "top": {"r²SCAN+rVV10": 0.76, "r²SCAN": 0.98, "rev-vdW-DF2": 0.83, "PBE0-D3(BJ)": 0.86}, "products": {"r²SCAN+rVV10": -0.27, "r²SCAN": -0.05, "rev-vdW-DF2": -0.13, "PBE0-D3(BJ)": -0.12}}, "barrier_eV": {"r²SCAN+rVV10": 1.35, "r²SCAN": 1.35, "rev-vdW-DF2": 1.28, "PBE0-D3(BJ)": 1.3}, "r²SCAN+rVV10": {"zero-point_energies_to_add_eV": {"before the top": 0.1, "top": -0.01, "products": 0.11}, "top's_imaginary_wavenumber_with_the_rest_of_the_film_held_per_cm": 1075, "bare_film": {"M's_neighbours_Å": "O 1.35, O 1.35, O 1.37", "X's_neighbours_Å": "B 1.37, Si 1.60", "angles_at_X_from_M_degrees": [138], "distances_Å": {"M–X": 1.37}, "Bader_charges": {"M": 2.44, "X": -1.64}, "gap_at_Γ_eV": {"r²SCAN+rVV10": 5.71, "PBE0-D3(BJ)": 7.73}}, "before the top": {"distances_Å": {"M–X": 1.38, "M–Y": 2.82, "Y–H": 0.97, "X–H": 4.07}, "Bader_charges": {"M": 2.44, "X": -1.64, "Y": -1.26, "H": 0.63}, "Y's_neighbours_Å": "H 0.97, H 0.97", "gap_at_Γ_eV": {"r²SCAN+rVV10": 5.7, "PBE0-D3(BJ)": 7.72}}, "top": {"distances_Å": {"M–X": 1.62, "M–Y": 1.56, "Y–H": 1.29, "X–H": 1.16}, "Bader_charges": {"M": 2.44, "X": -1.55, "Y": -1.36, "H": 0.65}, "gap_at_Γ_eV": {"r²SCAN+rVV10": 5.73, "PBE0-D3(BJ)": 7.75}}, "products": {"distances_Å": {"M–X": 2.59, "M–Y": 1.37, "Y–H": 3.42, "X–H": 0.97}, "Bader_charges": {"M": 2.43, "X": -1.47, "Y": -1.45, "H": 0.67}, "Y's_neighbours_Å": "H 0.96, B 1.37", "gap_at_Γ_eV": {"r²SCAN+rVV10": 5.82, "PBE0-D3(BJ)": 7.83}}, "atoms_about_M_at_the_top_Å": "B(M) 0.00 0.00 0.00; O 0.44 1.26 -0.31; O -0.14 -0.31 1.34; O(Y) 0.68 -1.10 -0.87; O(X) -1.37 -0.36 -0.79; H(H) -0.56 -1.06 -1.23; H 0.88 -1.93 -0.39; Si -0.61 -1.70 1.96; Si 0.67 2.58 -1.16; Si -2.78 0.36 -1.14; O -2.09 -2.08 1.38; O 0.45 -2.88 1.49; O -2.49 1.75 -1.88; O -3.68 0.60 0.15; O 0.96 -1.30 -3.64; O -1.73 -1.03 -3.55; O -3.64 -0.68 -2.05; Si -0.44 -1.97 -4.01", "rates": {"25 °C": {"log10_prefactor_per_s": 13.8, "log10_rate_once_there_per_s": -9.1, "log10_rate_at_1_bar_per_s": -9.1, "its_range_over_the_methods": [-11.4, -9.0], "free_energy_of_reaction_eV": 0.27}, "400 °C": {"log10_prefactor_per_s": 12.7, "log10_rate_once_there_per_s": 2.6, "log10_rate_at_1_bar_per_s": -0.9, "its_range_over_the_methods": [-2.5, -0.9], "free_energy_of_reaction_eV": 0.86}, "900 °C": {"log10_prefactor_per_s": 12.4, "log10_rate_once_there_per_s": 6.5, "log10_rate_at_1_bar_per_s": 1.6, "its_range_over_the_methods": [0.7, 1.6], "free_energy_of_reaction_eV": 1.6}}}}, {"cell": 3, "atoms_M_and_X": [31, 50], "chosen_for": "a low top", "outcome": "The path has one saddle.", "over_the_free_gas_and_the_bare_film_eV": {"before the top": {"r²SCAN+rVV10": -0.73, "r²SCAN": -0.52, "rev-vdW-DF2": -0.54, "PBE0-D3(BJ)": -0.7}, "top": {"r²SCAN+rVV10": 0.41, "r²SCAN": 0.63, "rev-vdW-DF2": 0.52, "PBE0-D3(BJ)": 0.51}, "products": {"r²SCAN+rVV10": -0.41, "r²SCAN": -0.21, "rev-vdW-DF2": -0.3, "PBE0-D3(BJ)": -0.36}}, "barrier_eV": {"r²SCAN+rVV10": 1.14, "r²SCAN": 1.14, "rev-vdW-DF2": 1.06, "PBE0-D3(BJ)": 1.21}, "r²SCAN+rVV10": {"zero-point_energies_to_add_eV": {"before the top": 0.12, "top": 0.0, "products": 0.1}, "top's_imaginary_wavenumber_with_the_rest_of_the_film_held_per_cm": 1115, "bare_film": {"M's_neighbours_Å": "O 1.35, O 1.36, O 1.37", "X's_neighbours_Å": "B 1.37, Si 1.62", "angles_at_X_from_M_degrees": [123], "distances_Å": {"M–X": 1.37}, "Bader_charges": {"M": 2.44, "X": -1.62}, "gap_at_Γ_eV": {"r²SCAN+rVV10": 5.61, "PBE0-D3(BJ)": 7.63}}, "before the top": {"distances_Å": {"M–X": 1.43, "M–Y": 1.52, "Y–H": 1.01, "X–H": 2.93}, "Bader_charges": {"M": 2.46, "X": -1.62, "Y": -1.4, "H": 0.67}, "Y's_neighbours_Å": "H 1.01, H 1.02, B 1.52", "gap_at_Γ_eV": {"r²SCAN+rVV10": 5.8, "PBE0-D3(BJ)": 7.85}}, "top": {"distances_Å": {"M–X": 1.69, "M–Y": 1.45, "Y–H": 1.27, "X–H": 1.17}, "Bader_charges": {"M": 2.45, "X": -1.51, "Y": -1.45, "H": 0.66}, "gap_at_Γ_eV": {"r²SCAN+rVV10": 5.7, "PBE0-D3(BJ)": 7.79}}, "products": {"distances_Å": {"M–X": 3.12, "M–Y": 1.39, "Y–H": 1.53, "X–H": 1.01}, "Bader_charges": {"M": 2.45, "X": -1.51, "Y": -1.47, "H": 0.69}, "Y's_neighbours_Å": "H 0.99, B 1.39", "other_bonds_changed": {"made": {"B(M)–O": 1}}, "gap_at_Γ_eV": {"r²SCAN+rVV10": 5.22, "PBE0-D3(BJ)": 7.32}}, "atoms_about_M_at_the_top_Å": "B(M) 0.00 0.00 0.00; O 0.53 1.23 0.40; O -1.28 0.03 -0.59; O(Y) 0.37 -1.13 0.83; O(X) 1.03 -0.67 -1.16; H(H) 0.98 -1.39 -0.25; H -0.29 -1.57 1.43; O -1.38 0.03 2.37; Si -2.81 0.30 -0.34; Si 2.25 0.19 -1.80; Si 0.58 2.57 1.23; O 1.61 1.56 -2.40; O 2.91 -0.68 1.49; O -1.02 -3.29 -0.37; O 3.43 0.53 -0.75; O -1.02 -2.81 2.13; Si 2.59 -1.66 2.72; O 2.95 -0.65 -2.99; O 2.13 -3.11 2.18", "rates": {"25 °C": {"log10_prefactor_per_s": 15.0, "log10_rate_once_there_per_s": -4.3, "log10_rate_at_1_bar_per_s": -4.3, "its_range_over_the_methods": [-5.7, -3.9], "free_energy_of_reaction_eV": 0.15}, "400 °C": {"log10_prefactor_per_s": 14.1, "log10_rate_once_there_per_s": 5.6, "log10_rate_at_1_bar_per_s": 1.5, "its_range_over_the_methods": [-0.1, 1.5], "free_energy_of_reaction_eV": 0.8}, "900 °C": {"log10_prefactor_per_s": 13.9, "log10_rate_once_there_per_s": 9.0, "log10_rate_at_1_bar_per_s": 2.9, "its_range_over_the_methods": [1.9, 2.9], "free_energy_of_reaction_eV": 1.63}}}}, {"cell": 3, "atoms_M_and_X": [34, 63], "chosen_for": "a low top", "outcome": "The path has one saddle. The barrier counts from another minimum of the molecule's, which lies 0.15 eV under the path's start. That minimum was found close by in another search, which may not be among these runs.", "over_the_free_gas_and_the_bare_film_eV": {"before the top": {"r²SCAN+rVV10": -0.71, "r²SCAN": -0.5, "rev-vdW-DF2": -0.6, "PBE0-D3(BJ)": -0.65}, "top": {"r²SCAN+rVV10": 0.24, "r²SCAN": 0.46, "rev-vdW-DF2": 0.32, "PBE0-D3(BJ)": 0.34}, "products": {"r²SCAN+rVV10": -0.75, "r²SCAN": -0.53, "rev-vdW-DF2": -0.56, "PBE0-D3(BJ)": -0.64}}, "barrier_eV": {"r²SCAN+rVV10": 0.96, "r²SCAN": 0.96, "rev-vdW-DF2": 0.91, "PBE0-D3(BJ)": 0.99}, "r²SCAN+rVV10": {"zero-point_energies_to_add_eV": {"before the top": 0.1, "top": 0.0, "products": 0.13}, "top's_imaginary_wavenumber_with_the_rest_of_the_film_held_per_cm": 1100, "bare_film": {"M's_neighbours_Å": "O 1.36, O 1.36, O 1.37", "X's_neighbours_Å": "B 1.36, Si 1.61", "angles_at_X_from_M_degrees": [160], "distances_Å": {"M–X": 1.36}, "Bader_charges": {"M": 2.44, "X": -1.64}, "gap_at_Γ_eV": {"r²SCAN+rVV10": 5.61, "PBE0-D3(BJ)": 7.63}}, "before the top": {"distances_Å": {"M–X": 1.42, "M–Y": 1.59, "Y–H": 1.04, "X–H": 3.06}, "Bader_charges": {"M": 2.46, "X": -1.64, "Y": -1.38, "H": 0.7}, "Y's_neighbours_Å": "H 0.97, H 1.04, B 1.59", "gap_at_Γ_eV": {"r²SCAN+rVV10": 5.61, "PBE0-D3(BJ)": 7.62}}, "top": {"distances_Å": {"M–X": 1.7, "M–Y": 1.48, "Y–H": 1.25, "X–H": 1.19}, "Bader_charges": {"M": 2.44, "X": -1.53, "Y": -1.44, "H": 0.65}, "gap_at_Γ_eV": {"r²SCAN+rVV10": 5.59, "PBE0-D3(BJ)": 7.6}}, "products": {"distances_Å": {"M–X": 2.57, "M–Y": 1.34, "Y–H": 3.03, "X–H": 0.99}, "Bader_charges": {"M": 2.42, "X": -1.47, "Y": -1.49, "H": 0.66}, "Y's_neighbours_Å": "H 0.99, B 1.34", "gap_at_Γ_eV": {"r²SCAN+rVV10": 5.8, "PBE0-D3(BJ)": 7.86}}, "atoms_about_M_at_the_top_Å": "B(M) 0.00 0.00 0.00; O 0.33 0.61 -1.21; O 0.61 0.52 1.15; O(Y) -1.43 -0.36 0.14; O(X) 0.30 -1.66 -0.15; H(H) -0.86 -1.47 0.03; H -1.84 -0.13 1.03; B -0.33 0.86 -2.35; Si 2.00 0.37 1.93; O -1.73 0.63 -2.55; Si 1.14 -2.95 -0.69; O -2.60 0.13 2.35; O 1.75 -2.78 -2.16; O 2.40 -3.15 0.31; O -2.25 -3.34 -1.33; O 0.14 -4.22 -0.64", "rates": {"25 °C": {"log10_prefactor_per_s": 14.5, "log10_rate_once_there_per_s": -1.7, "log10_rate_at_1_bar_per_s": -1.7, "its_range_over_the_methods": [-2.9, -1.0], "free_energy_of_reaction_eV": -0.18}, "400 °C": {"log10_prefactor_per_s": 13.7, "log10_rate_once_there_per_s": 6.5, "log10_rate_at_1_bar_per_s": 2.7, "its_range_over_the_methods": [1.0, 2.7], "free_energy_of_reaction_eV": 0.44}, "900 °C": {"log10_prefactor_per_s": 13.4, "log10_rate_once_there_per_s": 9.3, "log10_rate_at_1_bar_per_s": 3.5, "its_range_over_the_methods": [2.6, 3.5], "free_energy_of_reaction_eV": 1.24}}}}], "run_times": ["r²SCAN+rVV10 relaxation of the film alone, in VASP, 3 runs (113 atoms): 338 to 734 s each on 16 vCPUs (AMD EPYC, Intel Xeon).", "a search for the reaction's paths with the learned potential PET-MAD and D3(BJ), 3 runs (116 atoms): 2,205 to 3,152 s each on 8 vCPUs (AMD EPYC, Intel Xeon).", "r²SCAN+rVV10 search for the saddle and its two sides, in VASP, with the learned potential PET-MAD choosing the steps, 6 runs (116 atoms): 1,310 to 2,754 s each on 16 vCPUs (AMD EPYC, Intel Xeon).", "r²SCAN+rVV10 relaxation of the products, in VASP, with the learned potential PET-MAD choosing the steps, 6 runs (116 atoms): 174 to 506 s each on 16 vCPUs (AMD EPYC).", "r²SCAN+rVV10 relaxation of the film once the gas is taken out, in VASP, with the learned potential PET-MAD choosing the steps, 6 runs (113 atoms): 289 to 418 s each on 16 vCPUs (AMD EPYC, Intel Xeon).", "single points in r²SCAN+rVV10, then rev-vdW-DF2, then r²SCAN, then PBE0-D3(BJ), in VASP, 22 runs (3 to 116 atoms): 158 to 2,101 s each on 16 vCPUs (AMD EPYC, Intel Xeon).", "r²SCAN+rVV10 vibrations of the reacting atoms, by finite differences, in VASP, 24 runs (113 to 116 atoms): 603 to 2,548 s each on 16 vCPUs (AMD EPYC, Intel Xeon).", "r²SCAN+rVV10 single points with no spin, opposed spins and as a triplet, in VASP, 12 runs (116 atoms): 797 to 5,161 s each on 16 vCPUs (AMD EPYC, Intel Xeon).", "r²SCAN+rVV10 relaxation and vibrations of the free gas, in VASP (3 atoms): 507 s on 16 vCPUs (Intel Xeon)."]}